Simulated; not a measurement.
{"formula": "Mg3In2Bi", "space_group": "P4/mmm", "property": "electric field gradients and quadrupole couplings", "method": {"name": "r²SCAN", "program": "dft", "known_error": "In our tests on 74 crystals, 83 quadrupole couplings of various elements lay typically 10% from the measured ones, and within 25% four times in five, though small ones can be far off."}, "notes": ["The gradients are for atoms at rest. Vzz is the tensor's principal value of largest size. A coupling is the size of eQVzz/h, for the isotope's tabulated quadrupole moment Q (Stone, IAEA, INDC(NDS)-0833, 2021, and for Bi arXiv:2503.19488). A site's number counts its element's sites in the structure's order. The gradients are calculated with harder PAW data than usual, which can change the gradients at elements other than Bi by about a tenth.", "Spin–orbit coupling is left out, which can move the gradients at and beside In and Bi. In our tests it moved some heavy elements' by next to nothing, and Bi's in Bi₂Se₃ by over half."], "caution": "Some of these results are doubtful; see the notes after them.", "structure": {"cell": {"a": 3.336, "c": 13.017}, "sites": [["Mg", "1a", 0, 0, 0], ["Mg", "2g", 0, 0, 0.3199], ["In", "2h", 0.5, 0.5, 0.1611], ["Bi", "1d", 0.5, 0.5, 0.5]], "relaxed_in": "r²SCAN", "starting_structure": "a calculated one from the Alexandria database"}, "values": {"sites": {"Mg1": {"Vzz_1e21_V_per_m2": 0.05, "asymmetry": 0.0, "isotope": "25Mg", "quadrupole_coupling_size_MHz": 0.246, "highest_NQR_line_MHz": 0.074}, "Mg2": {"Vzz_1e21_V_per_m2": 0.22, "asymmetry": 0.0, "isotope": "25Mg", "quadrupole_coupling_size_MHz": 1.04, "highest_NQR_line_MHz": 0.312}, "In": {"Vzz_1e21_V_per_m2": -5.2, "asymmetry": 0.0, "isotope": "115In", "quadrupole_coupling_size_MHz": 97.1, "highest_NQR_line_MHz": 16.2}, "Bi": {"Vzz_1e21_V_per_m2": -32.4, "asymmetry": 0.0, "Vzz_axis": "along c", "isotope": "209Bi", "quadrupole_coupling_size_MHz": 330, "highest_NQR_line_MHz": 55.0}}}, "ground_state": {"method": "r²SCAN", "program": "dft", "energy_above_hull_meV_per_atom": 110, "magnetic_order": "none"}, "notes_on_the_results": {"notes": ["By Löwdin's projections, Bi's p orbital along the axis of Vzz holds 1.51 electrons, and the two across it 1.18 each on average. These counts move charge from anions to cations, so they compare only between sites with like neighbours, and to about 0.03 electron. In our tests such counts followed large changes of a gradient, but not always those of about 10%.", "At Mg1, Mg2 and In, a coarser mesh of k-points may change the gradient by up to a quarter, or by 0.04 × 10²¹ V/m² where it is small."]}, "run_times": {"this_property": ["r²SCAN single point with electric field gradients (6 atoms, 2,704 k-points, 800 eV cutoff): 22 s on 16 vCPUs (AMD EPYC).", "r²SCAN single point with electric field gradients (6 atoms, 1,350 k-points, 800 eV cutoff): 43 s on 4 vCPUs (AMD EPYC).", "r²SCAN single point (6 atoms, 676 k-points): 16 s on 4 vCPUs (AMD EPYC).", "Together these used 9.8 vCPU-minutes."]}}